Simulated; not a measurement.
{"formula": "Ca4PdAu3", "space_group": "I4/mmm", "property": "plasma frequency and Fermi velocity", "method": {"name": "r²SCAN", "program": "The DFT code and BoltzTraP2 26.3.1", "known_error": "In our tests on 28 metals, its plasma frequencies missed the measured ones by 13% in the median and were mostly too high, most of all in the magnets Fe and FeSn, at 1.7 and 2.6 times the measured."}, "notes": ["BoltzTraP2 interpolated the bands from 1724 irreducible k-points. The sums over the Fermi surface are at 300 K, without spin–orbit coupling. The plasma frequency is Drude's, unscreened. All electrons are taken to have one mean free path λ, which isn't calculated. Correlations that make electrons heavier are left out."], "caution": "The crystal's structure or ground state is in some doubt; see the notes after the results.", "values": {"plasma_frequency_eV": 5.92, "rms_fermi_velocity_1e5_m_per_s": 7.16, "resistivity_times_mean_free_path_1e-16_ohm_m2": 11.0, "lowest_plasma_frequency_eV": 5.91, "highest_plasma_frequency_eV": 5.95, "resistivity_times_mean_free_path_along_best_axis_1e-16_ohm_m2": 10.8, "resistivity_times_mean_free_path_along_worst_axis_1e-16_ohm_m2": 11.1}, "structure": {"cell": {"a": 5.063, "c": 14.351}, "sites": [["Ca", "8g", 0, 0.5, 0.1241], ["Pd", "2a", 0, 0, 0], ["Au", "2b", 0, 0, 0.5], ["Au", "4e", 0, 0, 0.2474]], "relaxed_in": "r²SCAN", "starting_structure": "a calculated one from the Alexandria database"}, "ground_state": {"method": "r²SCAN", "program": "dft", "energy_above_hull_meV_per_atom": 37, "magnetic_order": "none"}, "notes_on_the_results": {"notes": ["The plasma frequency is 5.91 eV in the ab plane and 5.95 along c, with a root mean square of 5.92. On their own k-mesh, these sums have 0.60 states per eV and atom at the Fermi level.", "The resistivity times λ is 11.1 × 10⁻¹⁶ Ω m² in the ab plane and 10.8 along c, with a harmonic mean of 11.0.", "The remaining notes are on the crystal's structure and ground state.", "Another structure of this formula, one from OQMD in space group Pmm2, lies 35 meV per atom below the crystal."]}, "run_times": {"this_property": ["r²SCAN single point with band energies, 2 runs (8 atoms, 243 k-points): 12 s (bands at 46 k-points) and 19 s (bands at 108 k-points) on 4 vCPUs.", "r²SCAN single point with band energies, 8 runs (8 atoms, 243 k-points): from 10 s to 17 s (both of those: bands at 320 k-points) on 16 vCPUs, summing to 1.7 min.", "BoltzTraP2, band interpolation and Boltzmann transport, 5 runs (8 atoms, 6 bands): from 13 s (108 irreducible k-points) to 44 s (1,724 irreducible k-points) on 4 vCPUs (AMD EPYC), summing to 1.7 min.", "Together these used 36 vCPU-minutes."]}}